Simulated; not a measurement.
{"formula": "Mn3GaC", "space_group": "Pm-3m", "property": "pair of antisites", "of": {"defect": "Ga and Mn on each other's sites", "charge": 0}, "method": {"name": "r²SCAN supercell, relaxed in a fixed cell", "program": "dft", "known_error": "It wasn't checked against measurement; in our tests larger cells changed it by up to 0.52 eV, and may change it by more where the two atoms aren't neighbours or leave their sites."}, "notes": ["Two nearby atoms of unlike elements, from among Ga and Mn, were exchanged in an antiferromagnetic supercell of 80 atoms that repeats every 11.2 Å, and all atoms were relaxed in the fixed cell.", "The remaining notes are on the crystal's structure and ground state.", "A non-collinear magnetic order, of which none was calculated, may be lower.", "r²SCAN can give a metal moments that are too large, or that the real one lacks, and can choose the wrong order.", "r²SCAN's large moments on Mn made several metals' volumes over 5% too large in our tests."], "caution": "The crystal's structure or ground state is in some doubt; see the notes after the results.", "structure": {"cell": {"a": 3.978}, "sites": [["Mn", "3c", 0, 0.5, 0.5], ["Ga", "1a", 0, 0, 0], ["C", "1b", 0.5, 0.5, 0.5]], "relaxed_in": "r²SCAN", "starting_structure": "a measured one from the Crystallography Open Database"}, "values": {"energy_to_exchange_two_nearby_atoms_eV": 1.81}, "ground_state": {"method": "r²SCAN", "program": "dft", "energy_above_hull_meV_per_atom": 0, "magnetic_order": "antiferromagnetic"}, "notes_on_the_results": {"notes": ["The cheapest pair is Ga–Mn (2.78 Å), whose exchange takes 1.81 eV.", "The mean distance to the atoms that were nearest to each site goes from 2.81 to 2.79 Å with Mn on Ga's site (11 Mn and 1 Ga, which end at 2.58 to 2.92 Å) and from 2.01 to 2.02 Å with Ga on Mn's site (2 C).", "The exchanged atoms' moments: Mn −3.7 μB, against −3.1 on its own site. Each is counted in a sphere whose size follows the atom's shortest bond, so part of a change can come from that. It has a net moment of 0.16 μB.", "A learned potential (PET-OMat) gave DFT its first guesses, and found no other low minimum by pushing the atoms around this pair, leaving aside any in which it goes back. Also relaxed: Ga–Mn (2.82 Å), at the same energy; Ga–Mn (2.84 Å), 0.40 eV higher. Part of that comparison is only on the relaxation's coarser k-points.", "The remaining notes are on the crystal's structure and ground state.", "Its volume ends 6% larger than in the measured structure from which it began, which is beyond the usual error.", "In its magnetic order, a distortion strains the crystal by up to 1.9% and shifts atoms by up to 0.03 Å, which is averaged out in the structure that is given."]}, "run_times": {"this_property": ["The learned potential PET-OMat, relaxations of a supercell with an antisite pair (80 atoms, 3 defect positions): 51 s on 16 vCPUs (AMD EPYC).", "r²SCAN relaxation in a fixed cell, 4 runs (80 atoms, 16 k-points, spin-polarised): from 2.2 min (5 steps) to 2.8 min (6 steps) on 16 vCPUs (AMD EPYC), summing to 9.5 min.", "r²SCAN single point, 6 runs (spin-polarised): from 14 s (10 atoms, 1,152 k-points) to 9.4 min (80 atoms, 144 k-points) on 16 vCPUs (AMD EPYC), summing to 20 min.", "r²SCAN single point (10 atoms, 128 k-points, spin-polarised): 11 s on 4 vCPUs (AMD EPYC).", "Together these used 8.2 vCPU-hours.", "Its runs, timed or not, include those on the perfect crystal."]}}